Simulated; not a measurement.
{"formula": "Sc11Pd4Ga9", "space_group": "Cmmm", "property": "plasma frequency and Fermi velocity", "method": {"name": "r²SCAN", "program": "The DFT code and BoltzTraP2 26.3.1", "known_error": "In our tests on 28 metals, its plasma frequencies missed the measured ones by 13% in the median and were mostly too high, most of all in the magnets Fe and FeSn, at 1.7 and 2.6 times the measured."}, "notes": ["BoltzTraP2 interpolated the bands from 1520 irreducible k-points. The sums over the Fermi surface are at 300 K, without spin–orbit coupling. The plasma frequency is Drude's, unscreened. All electrons are taken to have one mean free path λ, which isn't calculated. Correlations that make electrons heavier are left out.", "These are the figures of the magnetic order that is given, and can change much with that order."], "caution": "The crystal's structure or ground state is in some doubt; see the notes after the results.", "structure": {"cell": {"a": 13.295, "b": 20.041, "c": 3.313}, "sites": [["Sc", "2a", 0, 0, 0], ["Sc", "4g", 0.2974, 0, 0], ["Sc", "4i", 0, 0.1613, 0], ["Sc", "4i", 0, 0.367, 0], ["Sc", "8p", 0.2347, 0.1744, 0], ["Pd", "8q", 0.1549, 0.3984, 0.5], ["Ga", "2c", 0.5, 0, 0.5], ["Ga", "8q", 0.1042, 0.2631, 0.5], ["Ga", "8q", 0.1412, 0.072, 0.5]], "relaxed_in": "r²SCAN", "starting_structure": "a calculated one from the Alexandria database"}, "values": {"plasma_frequency_eV": 2.78, "rms_fermi_velocity_1e5_m_per_s": 3.3, "resistivity_times_mean_free_path_1e-16_ohm_m2": 24.1, "lowest_plasma_frequency_eV": 1.6, "highest_plasma_frequency_eV": 4.04, "resistivity_times_mean_free_path_along_best_axis_1e-16_ohm_m2": 13.1, "resistivity_times_mean_free_path_along_worst_axis_1e-16_ohm_m2": 52.5, "spin_polarisation_of_current_percent": -3}, "ground_state": {"method": "r²SCAN", "program": "dft", "energy_above_hull_meV_per_atom": 7, "magnetic_order": "ferromagnetic", "kind_of_order_is_decided_in_this_method": false}, "notes_on_the_results": {"notes": ["The plasma frequency is 4.04 eV along c, 2.08 along a and 1.60 along b, with a root mean square of 2.78.", "The resistivity times λ is 13.1 × 10⁻¹⁶ Ω m² along c, 34.5 along a and 52.5 along b, with a harmonic mean of 24.1.", "The mean plasma frequency is 1.94 eV for the majority spin and 1.99 eV for the minority spin, which add in squares. In these sums the two spins have 0.26 and 0.24 states per eV and atom, with root-mean-square velocities of 3.17 and 3.44 × 10⁵ m/s. With one relaxation time, the current's spin polarisation is 3%, in favour of the minority spin.", "The remaining notes are on the crystal's structure and ground state.", "The magnetic order is undecided, since the lowest states are too close to rank with confidence. DFT often gives a metal weak moments that the real one lacks, so this one's may not be real."]}, "run_times": {"this_property": ["r²SCAN single point with band energies, 13 runs (24 atoms, 216 k-points, spin-polarised): from 77 s (bands at 36 k-points) to 3.8 min (bands at 320 k-points) on 16 vCPUs, summing to 33 min.", "BoltzTraP2, band interpolation and Boltzmann transport, 5 runs (24 atoms, 28 bands): from 5 s (36 irreducible k-points) to 23 s (1,520 irreducible k-points) on 4 vCPUs (AMD EPYC), summing to 51 s.", "Together these used 8.8 vCPU-hours."]}}